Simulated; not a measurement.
{"material": "amorphous Si₃N₄", "defect": "interstitial Cl", "method": "These results are calculated by density functional theory, in the hybrid HSE06 unless a key names another functional. The film is modelled by 6 periodic cells, with no surface, which were chosen from 32 for a low energy, a wide gap and few dangling bonds. First learned NEP potentials quenched them from the melt at about 20 K/ps and a chosen density, with springs against gas molecules, and the learned PET-MAD-S 1.6 annealed those. r²SCAN then aged each by keeping whichever of over 100 local disturbances lowered it, and r²SCAN+rVV10 relaxed it to zero stress. Plain r²SCAN then relaxed its atoms once more. Each site is a random hollow of a cell. The film only relaxes about the defect, and isn't melted or annealed with it, so an impurity that was there during growth may be bonded otherwise. The search can move the defect by a bond or more, and to another place at each charge. Our plane-wave PAW DFT code relaxed each charge at fixed volume and spin, first in r²SCAN (500 eV) from distorted starts and from the neighbouring charges' structures, and then in HSE06 (450 eV) from the best of those, at Γ. Spin–orbit coupling and zero-point motion are left out. Charged cells have Kumagai and Oba's correction, and vertical levels that of Gake et al., both in our own code, with the film's dielectric constants from perturbation theory in r²SCAN, at Γ in one to three of its cells.", "known_error": "In our tests, mostly on vacancies, H and main-group guests in oxides and nitrides, a site's thermodynamic level in HSE06 moved by 0.05 eV in VASP at the same structures (root mean square), by 0.2 in a cell four times as large, and by 0.2 with 60% more starts, which moved a mean of six sites by 0.1. Most hardly moved, and a few by 1 eV or more. Those starts moved HSE06's vertical levels by 0.4 eV, and formation energies in both HSE06 and r²SCAN by 0.2, apart from two sites in Si₃N₄. Where we compared them, HSE06's gaps of such cells lay from about 1.5 eV under measured ones (SiO₂ and AlN) to about 1 over (Nb₂O₅), so whether a level near an edge is in a real film's gap isn't settled.", "check_against_measurements": "We found no measured level of an identified defect in an amorphous nitride. In HSE06, eleven vertical levels in amorphous oxides were 0.9 eV from measured absorption, photoemission and detrapping energies (root mean square), which misses our bar of 0.6, though an absorption also has the attraction that these leave out. The error in a change was 1.2 eV, against 2.1 for predicting none. HSE06's thermodynamic levels in two silicate glasses failed against redox potentials in melts: under 80% of pairs were in order, and changes were worse than predicting none. A melt compensates each charge and these cells don't, and the errors follow the defect's charge, by about 1 eV for each unit.", "definitions": "A level is the Fermi level at which two relaxed charges are equal in energy, whatever barrier lies between them. A vertical level keeps the atoms of its first charge, and has no attraction between electron and hole. Each method's edges are its own highest filled and lowest empty levels of the same cell with nothing added. They can be tail states, and they and the film's own traps can lie on the miscoordinated atoms that a fast quench leaves. U is the level at which a charge gains an electron less that at which it loses one. It is given only at sites where every carrier is on or beside the defect, so its mean needn't be the difference of the mean levels. A carrier counts as spread if under about half of it lies in a sphere of 15 atoms' volume. So small a cell can't hold a shallow, hydrogen-like state. A state with no unpaired electron is spin-restricted. Each method has its own state of each charge, which is the lowest that it found, except that one with a spread carrier has to be 0.7 eV lower to count, and one with a carrier trapped elsewhere 0.5 eV. Charges that weren't tried can be lower, as the film itself can trap further carriers. A bond is any contact within 0.45 Å of the covalent radii's sum that no third atom bridges at over 80°. Formation energies have the Fermi level at the method's own valence edge, and exchange atoms with Cl₂ molecules. They leave out what the glass itself gained, where undoing the defect shows a gain. An atom's spin or share is that in its Voronoi cell.", "charges_tried": ["+1", "0", "−1"], "site": "5 of 6", "place_angstrom": [0.52, 8.95, 9.19], "the_host_cells_atoms_by_number_of_bonds_in_r2scan": {"N": {"3": 62, "4": 2}, "Si": {"4": 46, "5": 2}}, "structure_before_relaxing_made_from_the_r2scan_host": {"lattice_angstrom": [[10.525, -0.231, 0.111], [-0.231, 10.888, -0.115], [0.111, -0.115, 10.634]], "positions_angstrom": {"N1": [6.14, 2.13, 5.63], "N2": [4.15, 8.65, 9.41], "N3": [0.0, 9.87, 6.11], "N4": [9.1, 1.1, 1.69], "N5": [2.66, 4.14, 2.03], "N6": [0.7, 3.73, 5.88], "N7": [0.6, 5.98, 2.21], "N8": [2.1, 9.37, 7.78], "N9": [10.3, 8.04, 4.06], "N10": [5.44, 8.87, 4.57], "N11": [0.12, 5.37, 7.87], "N12": [2.52, 6.54, 8.42], "N13": [10.25, 6.74, 10.46], "N14": [2.95, 8.1, 3.12], "N15": [2.86, 10.4, 5.28], "N16": [4.92, 2.4, 8.09], "N17": [0.61, 7.28, 6.35], "N18": [9.26, -0.08, 9.71], "N19": [9.66, 2.34, 9.97], "N20": [4.09, 3.38, 10.2], "N21": [3.01, 10.22, 1.38], "N22": [3.93, 6.18, 0.25], "N23": [1.98, 7.76, 0.43], "N24": [7.97, 9.68, 3.12], "N25": [8.22, 8.2, 5.68], "N26": [0.35, 0.19, 3.72], "N27": [6.12, 10.61, 1.55], "N28": [1.26, 1.12, 6.49], "N29": [5.15, 4.62, 6.05], "N30": [10.47, 2.83, 3.38], "N31": [7.03, 5.16, 3.85], "N32": [1.1, 1.26, 0.99], "N33": [8.49, 5.02, 9.68], "N34": [3.44, 2.35, 5.84], "N35": [2.41, 1.85, 3.49], "N36": [1.78, 5.57, 4.56], "N37": [8.13, 8.81, 0.47], "N38": [6.83, 9.54, 8.66], "N39": [6.42, 5.4, 0.99], "N40": [5.69, 7.95, 1.97], "N41": [5.95, 7.3, 7.39], "N42": [8.55, 3.98, 1.61], "N43": [3.24, 7.78, 5.89], "N44": [8.38, 3.35, 5.62], "N45": [6.32, 7.19, 10.03], "N46": [8.67, 6.76, 2.26], "N47": [4.72, 10.14, 7.23], "N48": [7.15, 2.58, 10.06], "N49": [4.84, 0.74, 3.73], "N50": [4.03, 1.66, 1.36], "N51": [7.44, 1.88, 3.26], "N52": [3.21, 0.65, 9.47], "N53": [7.64, 5.71, 6.67], "N54": [7.04, 10.66, 5.75], "N55": [5.97, 4.81, 8.76], "N56": [2.23, 3.36, 8.13], "N57": [9.67, 5.49, 4.77], "N58": [7.55, 1.21, 7.78], "N59": [4.93, 3.42, 3.47], "N60": [4.44, 6.27, 3.86], "N61": [1.66, 4.91, 10.36], "N62": [8.75, 7.65, 8.43], "N63": [0.15, 9.09, 1.59], "N64": [9.34, 1.27, 5.51], "Si65": [6.0, 5.54, 7.22], "Si66": [1.6, 10.38, 6.49], "Si67": [8.34, 9.19, 9.41], "Si68": [9.95, 9.41, 3.14], "Si69": [3.11, 4.68, 0.42], "Si70": [2.07, 8.8, 1.75], "Si71": [3.39, 1.04, 4.69], "Si72": [2.76, 0.76, 0.57], "Si73": [5.68, 3.25, 9.38], "Si74": [6.94, 5.61, 9.91], "Si75": [6.44, 10.62, 7.35], "Si76": [1.4, 4.75, 3.05], "Si77": [4.68, 0.23, 2.08], "Si78": [8.56, 3.54, 10.53], "Si79": [7.62, 5.35, 2.2], "Si80": [7.73, 0.42, 2.46], "Si81": [8.31, 1.43, 9.26], "Si82": [0.03, 0.45, 5.46], "Si83": [3.52, 10.02, 8.53], "Si84": [10.05, 1.04, 0.24], "Si85": [0.92, 6.4, 0.55], "Si86": [4.72, 7.88, 3.34], "Si87": [3.43, 2.38, 8.95], "Si88": [5.4, 6.75, 0.8], "Si89": [5.9, 2.08, 3.99], "Si90": [7.67, 7.37, 7.05], "Si91": [4.92, 2.91, 6.47], "Si92": [7.75, 1.63, 6.09], "Si93": [7.14, 9.31, 4.81], "Si94": [3.21, 7.25, 9.87], "Si95": [9.61, 6.15, 8.97], "Si96": [9.91, 2.84, 5.18], "Si97": [3.59, 2.8, 2.58], "Si98": [9.41, 7.81, 1.01], "Si99": [4.15, 9.3, 5.74], "Si100": [8.1, 4.95, 5.23], "Si101": [0.47, 5.53, 5.91], "Si102": [5.34, 4.91, 4.3], "Si103": [8.87, 2.61, 2.54], "Si104": [2.08, 7.7, 7.17], "Si105": [0.91, 1.52, 2.78], "Si106": [9.96, 6.51, 3.39], "Si107": [2.89, 6.87, 4.43], "Si108": [6.92, 9.07, 1.65], "Si109": [1.61, 4.97, 8.63], "Si110": [10.02, 8.13, 5.72], "Si111": [5.72, 8.21, 8.82], "Si112": [1.89, 2.71, 6.55], "Cl113": [0.52, 8.95, 9.19]}}, "gap_in_hse06_ev": 4.1, "gap_in_r2scan_ev": 3.12, "levels": [{"charges": "+1/0", "above_valence_edge_in_hse06_ev": 0.9, "below_conduction_edge_in_hse06_ev": 3.21, "above_valence_edge_in_r2scan_ev": 0.04}, {"charges": "0/−1", "above_valence_edge_in_hse06_ev": 0.44, "below_conduction_edge_in_hse06_ev": 3.66, "above_valence_edge_in_r2scan_ev": -0.14}, {"charges": "+1/−1", "above_valence_edge_in_hse06_ev": 0.67, "below_conduction_edge_in_hse06_ev": 3.43, "above_valence_edge_in_r2scan_ev": -0.05}], "vertical_levels": [{"from_charge": "+1", "to_charge": "0", "above_valence_edge_in_hse06_ev": 3.78, "below_conduction_edge_in_hse06_ev": 0.32}, {"from_charge": "0", "to_charge": "−1", "above_valence_edge_in_hse06_ev": 2.13, "below_conduction_edge_in_hse06_ev": 1.97}], "u_by_charge_in_hse06_ev": {"0": -0.45}, "states_in_hse06": [{"charge": "+1", "unpaired_electrons": 0, "carriers": "on or beside the defect", "lowest_of_the_charges_tried_at_fermi_levels": "below 0.67 eV", "formation_energy_in_hse06_ev": 0.49, "formation_energy_in_r2scan_ev": 1.05, "correction_included_in_hse06_ev": 0.39, "bonds_of_the_added_Cl": "N at 1.69, Si at 2.13 Å", "new_bonds_between_anions": ["N62–Cl113 at 1.69 Å"], "other_minima": [{"uncorrected_energy_over_this_in_hse06_ev": 0.41, "unpaired_electrons": 0}, {"uncorrected_energy_over_this_in_hse06_ev": 0.58, "unpaired_electrons": 2, "carriers": "some trapped elsewhere in the film"}], "unpaired_electrons_tried_in_either_method": [0, 2], "starts": {"HSE06": 3, "r²SCAN": 25}, "largest_force_ev_per_angstrom": 0.05, "relaxed_positions_of_atoms_that_moved_over_0.15_angstrom": {"N18": [9.13, 0.2, 9.9], "N19": [9.66, 2.52, 10.03], "N62": [8.83, 7.25, 8.2], "Si67": [8.14, 9.62, 9.75], "Si81": [8.29, 1.63, 9.28], "Si84": [10.04, 1.25, 0.33], "Si90": [7.63, 7.26, 6.91], "Si95": [9.65, 5.89, 8.98], "Cl113": [-0.88, 8.91, 8.46]}}, {"charge": "0", "unpaired_electrons": 1, "carriers": "on or beside the defect", "formation_energy_in_hse06_ev": 1.38, "formation_energy_in_r2scan_ev": 1.09, "bonds_of_the_added_Cl": "Si at 2.04 Å", "atoms_with_most_spin": [{"atom": "N62", "spin": 0.69, "from_the_added_atom_angstrom": 2.5, "bonds": "Si at 1.70, Si at 1.71 Å"}, {"atom": "Cl113", "spin": 0.15}, {"atom": "N53", "spin": 0.1, "from_the_added_atom_angstrom": 5.0, "bonds": "Si at 1.66, Si at 1.68, Si at 1.72 Å"}], "other_minima": [{"uncorrected_energy_over_this_in_hse06_ev": 0.2, "unpaired_electrons": 1}], "unpaired_electrons_tried_in_either_method": [1], "starts": {"HSE06": 2, "r²SCAN": 26}, "largest_force_ev_per_angstrom": 0.024, "relaxed_positions_of_atoms_that_moved_over_0.15_angstrom": {"N4": [9.18, 1.19, 1.86], "N18": [8.93, 0.24, 10.05], "N19": [9.64, 2.5, 10.03], "N53": [7.47, 5.64, 6.54], "N62": [8.69, 7.14, 8.21], "Si67": [8.31, 9.53, 9.66], "Si81": [8.23, 1.62, 9.32], "Si84": [9.99, 1.24, 0.34], "Si90": [7.6, 7.27, 6.91], "Si95": [9.65, 5.95, 8.96], "Cl113": [-0.36, 9.28, 8.82]}}, {"charge": "−1", "unpaired_electrons": 0, "lowest_of_the_charges_tried_at_fermi_levels": "above 0.67 eV", "formation_energy_in_hse06_ev": 1.83, "formation_energy_in_r2scan_ev": 0.95, "correction_included_in_hse06_ev": 0.03, "bonds_of_the_added_Cl": "Si at 2.20 Å", "unpaired_electrons_tried_in_either_method": [0], "starts": {"HSE06": 1, "r²SCAN": 13}, "largest_force_ev_per_angstrom": 0.019, "relaxed_positions_of_atoms_that_moved_over_0.15_angstrom": {"N18": [8.78, -0.02, 9.89], "Si81": [8.15, 1.45, 9.3], "Si84": [10.03, 0.9, 0.17], "Cl113": [0.46, 10.23, 9.65]}}]}